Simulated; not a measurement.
{"formula": "YScMg2", "space_group": "Fm-3m", "property": "optical response and colour of a metal", "method": {"name": "r²SCAN", "program": "dft", "known_error": "In our tests on 21 metals, its reflectance near 633 nm missed the measured one by 4 percentage points in the median, but by 19 to 28 in copper, TiN and AuAl₂, and in an earlier test by 38 in VN."}, "notes": ["The spectrum is that of independent particles, without local fields or spin–orbit coupling. The free electrons' damping isn't calculated, but taken as 0.1 eV. The transitions between bands are smeared by 0.1 eV, and their lifetimes, which would smooth peaks and dips, are left out.", "A reflectance is a flat surface's at normal incidence, and the colour is that of its mirror reflection in daylight. They and ε are means over polarisations. The film is free-standing and has that mean ε, and the sunlight is AM1.5G. The sphere is far smaller than the wavelength, and a value for a range is a mean over photon energy. The dip is the lowest clear local minimum from 390 to 750 nm, and its place is only rough.", "These are the figures of the magnetic order that is given, and can change much with that order. The plasma energy and colour can be far off if the moments are false. Its magnetic order, with its orbitals, has less symmetry than the structure, and so adds to any difference between polarisations. Domains, or warmth, would average that part out.", "The lowest plasmon is taken as the first energy at which ε₁ rises through zero with an ε₂ under 2, or under 5 if that zero is sharp. The strongest peak of energy loss can lie far higher. Over 8 eV ε₁ often grazes zero, so the plasmon can be many eV wide, and another zero could have counted. Its energy hasn't been tested against measurement."], "caution": "The crystal's structure or ground state is in some doubt; see the notes after the results.", "values": {"unscreened_plasma_energy_of_free_electrons_eV": 3.48, "least_unscreened_plasma_energy_over_polarisations_eV": 3.42, "lowest_plasmon_eV": 11.64, "interband_onset_eV": null, "reflectance_percent": {"450 nm": 58, "550 nm": 49, "633 nm": 55, "650 nm": 56}, "permittivity_at_633_nm": {"ε1": -4.0, "ε2": 15}, "dip_in_reflectance": {"wavelength_nm": 540, "reflectance_percent": 48}, "interband_ε2": {"0.5 eV": 39, "0.75 eV": 19, "1 eV": 15, "1.25 eV": 18, "1.5 eV": 23, "2 eV": 14, "3 eV": 7.9, "5 eV": 7.7}, "plasmonic_quality_−ε1/ε2_at_633_nm": 0.26, "colour_CIELAB": {"L*": 77, "a*": 5, "b*": -6, "C*": 7}, "sunlight_absorbed_by_an_opaque_piece_percent": 44, "daylight_through_a_10_nm_film_percent": 31, "absorption_of_a_small_sphere_in_water_um2_per_um3": {"400 to 700 nm": 22, "700 to 1350 nm": 7.0}, "mean_interband_ε2_from_800_to_2500_nm": 21}, "structure": {"cell": {"a": 7.411}, "sites": [["Y", "4a", 0, 0, 0], ["Sc", "4b", 0.5, 0.5, 0.5], ["Mg", "8c", 0.25, 0.25, 0.25]], "relaxed_in": "r²SCAN", "starting_structure": "a calculated one from the Materials Project"}, "ground_state": {"method": "r²SCAN", "program": "dft", "energy_above_hull_meV_per_atom": 11, "magnetic_order": "ferromagnetic"}, "notes_on_the_results": {"notes": ["The free electrons' plasma energy is 3.48 eV (3.5 along a, 3.5 along b and 3.4 along c). The mean ε₁ first rises through zero at 1.11 eV, but with an ε₂ of 16 that is too damped to count as a plasmon. The lowest zero that is sharp, or has little loss, is the plasmon at 11.64 eV.", "Up to 8 eV, the mean ε₂ of the transitions between bands has local peaks of 23 at 1.5 eV and 8.6 at 5.4 eV. It is already over 1 at 0.3 eV, the lowest energy that is looked at, so no onset is given. A clear window, in which it stays under 1 just above the plasmon, is looked for only where the plasmon lies under 5 eV.", "Between 0.5 and 5 eV, a small sphere of it in water absorbs with its most prominent peak at 3.69 eV, where its cross-section for each volume is 92 μm² per μm³ and ε is −2.6 + 4.1i. The sphere's plasmon needs ε₁ near −3.5 and a small ε₂.", "From 4.09 eV to 4.18 eV, ε₁ is negative for one polarisation and positive for another, and that is the widest of several such stretches. But to count as hyperbolic it has to be larger in size than ε₂ in both, and no such range is 0.05 eV wide. Within that stretch it comes nearest at 4.17 eV, where ε is −0.07 + 4.3i along a and 0.08 + 4.6i along c.", "The remaining notes are on the crystal's structure and ground state.", "DFT often gives a metal weak moments that the real one lacks, so this one's may not be real."]}, "run_times": {"this_property": ["r²SCAN single point with independent-particle optics (8 atoms, 1,372 k-points, 121 bands, k·p interpolation between the k-points, spin-polarised): 82 s on 16 vCPUs (AMD EPYC)."]}}